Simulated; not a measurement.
{"formula": "Bi2NiGaO6", "space_group": "R3", "property": "surface energy and band edges", "of": {"face": "(1 0 -1 1)", "terminations": ["half a plane of O, with Bi at 0.15 Å beneath it as cut", "half a plane of O, with Ni at 0.83 Å beneath it as cut"]}, "method": {"name": "r²SCAN on a slab", "program": "dft"}, "notes": ["The cut leaves half of one plane on each side, and a face that ends in a whole plane can have very different values.", "The cut breaks 11.2 Bi–O (2.27 to 2.42 Å), 9.3 Ni–O (2.00 to 2.09 Å) and 1.9 Ga–O (1.93 Å) bonds per nm², for the two new faces together.", "The slab's two sides differ, so its energy and stress are their means, and any pair of numbers is in the order of the terminations.", "The slab is bare and stoichiometric. A learned potential (PET-OMat) chose its cut and starting positions, from which r²SCAN relaxed it, with its middle held.", "The values leave out spin–orbit coupling.", "The remaining notes are on the crystal's structure and ground state.", "r²SCAN can choose the wrong magnetic order, or give one to a crystal that really has none."], "caution": "Some of these results are doubtful; see the notes after them.", "structure": {"cell": {"a": 5.503, "c": 13.821}, "sites": [["Bi", "3a", 0, 0, 0], ["Bi", "3a", 0, 0, 0.4949], ["Ni", "3a", 0, 0, 0.2182], ["Ga", "3a", 0, 0, 0.7198], ["O", "9b", 0.0888, 0.7317, 0.2872], ["O", "9b", 0.1003, 0.3481, 0.7852]], "relaxed_in": "r²SCAN", "starting_structure": "a calculated one from the Alexandria database", "slab": {"atoms": 120, "thickness_A": 27.0, "surface_cell": {"a": 5.5, "b": 9.75, "gamma": 89.9}}}, "values": {"mean_surface_energy_J_per_m2": null, "ionisation_energy_eV": null, "electron_affinity_eV": null}, "ground_state": {"method": "r²SCAN", "program": "dft", "energy_above_hull_meV_per_atom": 93, "magnetic_order": "antiferromagnetic", "kind_of_order_is_decided_in_this_method": false}, "notes_on_the_results": {"notes": ["More than 3.5 Å below the face, neighbouring atoms move 0.6 Å against each other as the slab relaxes, so it may no longer be a piece of this crystal. So its figures are unreliable, and none is given as a value.", "In r²SCAN+U (U = 2.4 eV on Ni) the crystal has a gap of 0.39 eV. Here it's relaxed and cut without the U, which our slabs keep only for closed shells, or for magnets with a clear gap. The slab's d or f electrons may still have settled in other orbitals than the crystal's, which isn't checked directly.", "The remaining notes are on the crystal's structure and ground state.", "The magnetic order is undecided, since the states that were compared may fill their orbitals differently.", "In its magnetic order, a distortion shifts atoms by up to 0.01 Å, which is averaged out in the structure that is given.", "Without a U, the gap in r²SCAN of a compound with moments on an open d shell can be several times too narrow."], "on_the_method": {"known_error": "None applies, since it gives no value."}}, "run_times": {"this_property": ["The learned potential PET-OMat, first guess at the structure, which DFT may not use (20 atoms): 11 s on 4 vCPUs (AMD EPYC).", "The learned potential PET-OMat, screening and relaxations of candidate slabs, 4 runs: from 86 s (at most 96 atoms, 1 face) to 5.8 min (at most 200 atoms, 3 faces) on 16 vCPUs (AMD EPYC), summing to 15 min.", "r²SCAN single point, 29 runs (spin-polarised): from 40 s (20 atoms, 162 k-points) to 28 min (120 atoms, 18 k-points, cell with vacuum) on 16 vCPUs, summing to 4.1 h.", "r²SCAN single point, 2 runs (120 atoms, 60 k-points, spin-polarised, cell with vacuum): 8.4 to 21 min each on 32 vCPUs.", "r²SCAN relaxation in a fixed cell, 14 runs (spin-polarised, cell with vacuum): from 3.0 min (40 atoms, 16 k-points, 13 steps) to 61 min (60 atoms, 49 k-points, 26 steps) on 16 vCPUs, summing to 3.5 h.", "r²SCAN relaxation in a fixed cell (120 atoms, 28 k-points, spin-polarised, cell with vacuum, 15 steps): 26 min on 32 vCPUs (Intel Xeon).", "r²SCAN single point with band energies, 3 runs (spin-polarised): from 13 s (20 atoms, 32 k-points, bands at 1 k-point) to 18 min (100 atoms, 60 k-points, bands at 22 k-points, cell with vacuum) on 16 vCPUs (Intel Xeon), summing to 19 min.", "HSE06 single point with band energies, 2 runs (20 atoms, 32 k-points, bands at 3 k-points, spin-polarised): 2.5 to 3.9 min each on 16 vCPUs (Intel Xeon).", "PBEsol+U single point, 2 runs (20 atoms, 12 k-points, spin-polarised): 13 to 17 s each on 4 vCPUs (Intel Xeon).", "PBEsol+U search for the lowest filling of the orbitals (20 atoms, 12 k-points, spin-polarised, light settings): 21 s on 4 vCPUs (Intel Xeon).", "HSE06 single point, 3 runs (60 atoms, spin-polarised, cell with vacuum): from 12 min (8 k-points) to 30 min (12 k-points) on 16 vCPUs (Intel Xeon), summing to 69 min.", "Together these used 179 vCPU-hours.", "These runs were for 5 cuts of its faces together."]}}